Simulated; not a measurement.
{"formula": "Sc5Bi3", "space_group": "P6_3/mcm", "property": "relaxed structure and formation energy", "method": {"name": "r²SCAN", "program": "dft", "known_error": "On compounds other than oxides and halides in our tests, it missed measured formation enthalpies by 0.06 eV per atom and volumes by 1.6% on average. Its competing phases and elements may have used any of our builds. Put on one zero, their energies agreed within 0.13 meV per atom in nine of ten, but about one magnetic run in fifty ended in another state."}, "notes": ["A learned potential took the relaxation's first steps, and DFT finished it. No distortion of lower symmetry was looked for, except any that an order of spins or orbitals brings, so the crystal may be unstable against one.", "The values with spin–orbit coupling rest on a further run, with no atom moved and the spins started along c. All the others leave it out. In our tests on four compounds of Pb, formation energies lay 0.12 eV per atom below measured enthalpies on average without the coupling, and 0.03 below with it.", "The hull is built from a list of measured and predicted phases of these elements, in the same method. Most of those were relaxed by a learned potential and then loosely by DFT, which in a few left the potential's cell as it was.", "In our tests the cohesive energies of 22 transition metals missed by 0.4 eV per atom on average, and a compound carries its elements' errors in proportion.", "Without spin–orbit coupling, which lowers free atoms of Tl, Pb, Bi and Po, the cohesive energy is too high.", "The states at the Fermi level are averaged over about 0.1 eV.", "A label such as Sc1 counts that element's sites, in the structure's order.", "The formation energy is relative to hcp Sc (ferromagnetic in r²SCAN, unlike the real metal; the moments lower that metal by about 40 meV per Sc atom) and rhombohedral Bi.", "r²SCAN can give a metal moments that are too large, or that the real one lacks, and can choose the wrong order."], "caution": "Some of these results are doubtful; see the notes after them.", "values": {"formation_energy_eV_per_atom": -0.688, "energy_above_hull_meV_per_atom": 23, "cohesive_energy_eV_per_atom": 4.06, "band_gap_eV": 0.0, "states_at_fermi_level_per_eV_per_atom": 0.62, "unenhanced_sommerfeld_coefficient_mJ_per_K2_per_mol_of_atoms": 1.46, "density_g_per_cm3": 7.27, "volume_Å3_per_atom": 24.32, "magnetic_order": "ferromagnetic", "kind_of_order_is_decided_in_this_method": false, "net_moment_μB_per_formula_unit": 1.52, "formation_energy_with_spin_orbit_eV_per_atom": -0.652, "band_gap_with_spin_orbit_eV": 0.0, "states_at_fermi_level_with_spin_orbit_per_eV_per_atom": 0.63, "dimensions_of_bonding": 3, "is_polar": false, "nearest_neighbours_Å": {"Sc–Bi": 2.92, "Sc–Sc": 3.01}, "neighbours": {"Sc1": "8 Sc (2 at 3.01 and 6 at 3.66 Å) and 6 Bi at 3.07 Å", "Sc2": "5 Bi (2 at 2.92, 1 at 3.20 and 2 at 3.25 Å) and 10 Sc (2 at 3.64, 4 at 3.66 and 4 at 3.67 Å)", "Bi": "9 Sc at 2.92 to 3.25 Å"}, "shortest_distances_of_other_pairs_Å": {"Bi–Bi": 3.59}, "lowest_mixture_of_other_formulas": [{"formula": "Sc2Bi", "space_group": "P4/nmm", "share_of_atoms": 0.75, "formation_energy_eV_per_atom": -0.66, "structure_is_by_analogy": true}, {"formula": "ScBi", "space_group": "P6_3/mmc", "share_of_atoms": 0.25, "formation_energy_eV_per_atom": -0.85, "structure_is_from": "our own calculations"}], "energy_above_that_mixture_meV_per_atom": 20}, "structure": {"cell": {"a": 8.642, "c": 6.017}, "sites": [["Sc", "4d", "1/3", "2/3", 0], ["Sc", "6g", 0.2432, 0, 0.25], ["Bi", "6g", 0.6138, 0, 0.25]], "relaxed_in": "r²SCAN", "before_relaxation": {"source": "a calculated one from the Alexandria database", "space_group": "P6_3/mcm", "cell": {"a": 8.673, "c": 6.033}, "sites": [["Sc", "4d", "1/3", "2/3", 0], ["Sc", "6g", 0.2419, 0, 0.25], ["Bi", "6g", 0.6122, 0, 0.25]]}}, "notes_on_the_results": {"notes": ["The crystal lies 23 meV per atom above another structure of this formula, one from the Materials Project in space group Pnma. That structure has a formation energy of −0.711 eV per atom and 24.7 Å³ per atom, and is listed with 32 atoms in its primitive cell. On its own mesh of k-points, that structure's gap is zero in r²SCAN (a full calculation may find another magnetic order, and a gap that differs by about 1 eV). The Materials Project or the COD lists a sample in that space group.", "The magnetic order is undecided, since the lowest states are too close to rank with confidence."]}, "run_times": {"relaxation_and_ground_state": ["The learned potential PET-MAD, first guess at the structure, which DFT may not use (16 atoms): 13 s on 4 vCPUs (AMD EPYC).", "r²SCAN single point, 4 runs (16 atoms): from 26 s (96 k-points, light settings) to 60 s (36 k-points, spin-polarised) on 4 vCPUs (Intel Xeon), summing to 3.2 min.", "r²SCAN single point, 9 runs (spin-polarised): from 20 s (16 atoms, 96 k-points, light settings) to 5.1 min (32 atoms, 144 k-points) on 16 vCPUs (Intel Xeon), summing to 11 min.", "r²SCAN relaxation (16 atoms, 150 k-points, spin-polarised, 5 steps): 44 s on 16 vCPUs (Intel Xeon).", "r²SCAN single point, 3 runs (spin-polarised, light settings): from 50 s (16 atoms, 96 k-points) to 2.8 min (32 atoms, 48 k-points) on 16 vCPUs (Intel Xeon), summing to 5.5 min.", "r²SCAN single point (16 atoms, 96 k-points, spin-polarised, light settings): 4.2 min on 4 vCPUs (Intel Xeon).", "r²SCAN single point with band energies (16 atoms, 288 k-points, bands at 78 k-points, spin-polarised): 44 s on 16 vCPUs (Intel Xeon).", "r²SCAN single point with density of states (16 atoms, 80 k-points, 640-point k-mesh for the density of states, spin-polarised): 17 s on 16 vCPUs (Intel Xeon).", "r²SCAN+SOC single point with density of states (16 atoms, 80 k-points, 640-point k-mesh for the density of states): 97 s on 16 vCPUs (Intel Xeon).", "Together these used 5.9 vCPU-hours."]}}